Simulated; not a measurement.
{"formula": "Ba2BiAlO6", "space_group": "Fm-3m", "property": "Seebeck coefficient against doping and temperature", "of": {"carriers": "holes"}, "method": {"name": "Boltzmann equation at a constant relaxation time, on HSE06's bands with spin–orbit coupling", "program": "The DFT code and BoltzTraP2 26.3.1", "known_error": "In our tests on 16 doped crystals with gaps under 1 eV in r²SCAN, it missed 66 measured coefficients by 20 μV/K in the median, and nine in ten by under 70. Our tests had bands that were fitted to HSE06's levels at fewer k-points."}, "notes": ["Each mass is that of one parabolic band with as many holes and the same conductivity or Seebeck coefficient.", "While one sign of carrier conducts, the coefficient depends on how the relaxation time changes with energy, and not on its length. The second set of values has scattering in proportion to the density of states, which in doped crystals missed measurements by more, nearly always falling short, and sometimes had the wrong sign.", "Doping only moves the Fermi level in the static crystal's bands, which is crude at 10²¹ per cm³. Phonon drag and polarons are left out, and whether the crystal can be so doped or so heated isn't calculated."], "caution": "Some of these results are doubtful; see the notes after them.", "values": {"net_doping_per_cm3": [1e+18, 1e+19, 1e+20, 1e+21], "seebeck_coefficient_microvolt_per_K": {"300 K": [726, 528, 331, 146], "600 K": [799, 601, 403, 208], "900 K": [792, 647, 449, 254]}, "seebeck_coefficient_with_scattering_by_density_of_states_microvolt_per_K": {"300 K": [668, 470, 278, 119], "600 K": [758, 561, 363, 172], "900 K": [-597, 526, 408, 213]}, "conductivity_over_relaxation_time_1e18_per_ohm_m_s": {"300 K": [0.016, 0.16, 1.6, 15], "600 K": [0.014, 0.14, 1.3, 13], "900 K": [0.012, 0.11, 1.1, 11]}, "undoped_seebeck_coefficient_microvolt_per_K": {"900 K": -536}, "undoped_seebeck_coefficient_with_scattering_by_density_of_states_microvolt_per_K": {"900 K": -621}, "undoped_conductivity_over_relaxation_time_1e18_per_ohm_m_s": {"900 K": 0.0073}, "undoped_carriers_of_each_sign_per_cm3": {"900 K": 5.2e+16}, "fermi_level_below_the_valence_band_top_eV": {"300 K": [-0.15, -0.09, -0.03, 0.05], "600 K": [-0.36, -0.24, -0.12, 0.01], "900 K": [-0.59, -0.41, -0.23, -0.04]}, "conductivity_mass_in_electron_masses": {"300 K": [1.8, 1.8, 1.8, 1.9], "600 K": [2.1, 2.1, 2.1, 2.2], "900 K": [2.5, 2.5, 2.5, 2.6]}, "seebeck_mass_in_electron_masses": {"300 K": [6.0, 6.0, 6.1, 5.9], "600 K": [5.3, 5.3, 5.3, 5.1], "900 K": [5.1, 5.1, 5.1, 5.0]}, "highest_power_factor_over_relaxation_time_1e10_W_per_m_K2_s": {"300 K": 32, "600 K": 56, "900 K": 69}, "doping_at_that_power_factor_per_cm3": {"300 K": 9e+20, "600 K": 1e+21, "900 K": 1e+21}, "seebeck_coefficient_at_that_power_factor_microvolt_per_K": {"300 K": 158, "600 K": 208, "900 K": 254}, "gap_of_these_bands_eV": 1.24}, "structure": {"cell": {"a": 8.128}, "sites": [["Ba", "8c", 0.25, 0.25, 0.25], ["Bi", "4a", 0, 0, 0], ["Al", "4b", 0.5, 0.5, 0.5], ["O", "24e", 0.2597, 0, 0]], "relaxed_in": "r²SCAN", "starting_structure": "a calculated one from the Alexandria database"}, "ground_state": {"method": "r²SCAN", "program": "dft", "energy_above_hull_meV_per_atom": 27, "magnetic_order": "none"}, "notes_on_the_results": {"notes": ["HSE06's levels were calculated at every k-point. A rough fit to them, from r²SCAN's bands, served only to choose the first of those k-points.", "The bands have a gap of 1.24 eV, against a gap of 0.31 eV in r²SCAN with spin–orbit coupling.", "Within 0.3 eV of their top, the valence bands have maxima at Γ (one valley, shared by 2 bands), at Γ (one valley, 0.02 eV lower) and at Γ (one valley, shared by 2 bands, 0.28 eV lower).", "The sums count the calculated bands' states within 1.2 eV of the band edges, with BoltzTraP2's limit on the Fermi function's argument (fd._FD_XMAX) set to 60. For the second set, our script finds the mean squared velocity at each energy in bins of 0.005 meV, on up to eight randomly shifted k-meshes.", "BoltzTraP2 interpolated the bands from 72 k-points that symmetry leaves distinct, and misses further points near the edges by about 1 meV. As a check, the sums were repeated with those further points in the interpolation, with other random shifts. That changes the given tables of Seebeck coefficients and conductivities by 1% or less, with a coefficient's size taken as at least 86 μV/K and at most 500.", "The undoped crystal's own electrons and holes change the coefficient by 10 μV/K or more up to 10¹⁸ per cm³ at 900 K, and the second set's often at heavier doping and lower temperature too. Those values hang on the gap, and on giving electrons and holes the same relaxation time.", "The undoped values hang on the gap, and the coefficient above all on the assumption that electrons and holes have the same relaxation time. At 900 K they hold only for a perfect crystal, since a real one's defects can outnumber so few carriers. At 300 and 600 K so few carriers cross the gap that they aren't given.", "The highest power factor is sought among the dopings of 10¹⁷ to 10²¹ per cm³ that give the coefficient the carriers' own sign, and leave the Fermi level within 0.5 eV of the gap. At 600 and 900 K it is still rising at one of those limits.", "The remaining notes are on the crystal's structure and ground state.", "In r²SCAN, a gap as narrow as this crystal's is often half the real one, or less."]}, "run_times": {"this_property": ["r²SCAN+SOC single point with band energies, 2 runs (10 atoms, 5×5×5 k-mesh): 4 s (bands at 20 k-points) and 10 s (bands at 64 k-points) on 16 vCPUs (AMD EPYC).", "r²SCAN+SOC single point with band energies, 3 runs (10 atoms, 5×5×5 k-mesh): from 12 s (bands at 2 k-points) to 14 s (bands at 10 k-points) on 4 vCPUs (Intel Xeon), summing to 38 s.", "Gaussian-process model of a hybrid's correction to the bands, 3 runs: 1 to 2 s each on 4 vCPUs (AMD EPYC), summing to 4 s.", "HSE06+SOC single point with band energies, 2 runs (10 atoms, 3×3×3 k-mesh, light settings): 23 s (bands at 20 k-points) and 37 s (bands at 28 k-points) on 16 vCPUs (AMD EPYC).", "HSE06+SOC single point with band energies, 2 runs (10 atoms, 3×3×3 k-mesh, light settings): 94 s (bands at 16 k-points) and 6.3 min (bands at 84 k-points) on 16 vCPUs (Intel Xeon).", "BoltzTraP2, band interpolation and Boltzmann transport, 2 runs (10 atoms, 10 bands): 11 s (100 irreducible k-points) and 18 s (72 irreducible k-points) on 4 vCPUs (AMD EPYC).", "BoltzTraP2, band interpolation and search for valleys (10 atoms, 10 bands, 72 irreducible k-points): 3 s on 4 vCPUs (AMD EPYC).", "Together these used 2.5 vCPU-hours."]}}